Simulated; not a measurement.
{"formula": "C8H9NO2S", "space_group": "P-1", "property": "band gap", "method": {"name": "HSE06, without phonons or spin–orbit coupling, but for the values that name the coupling", "program": "dft", "known_error": "In our tests on crystals of molecules or rare-gas atoms, HSE06's gap was 2 to 4.6 eV narrower than our G₀W₀'s and 3.8 narrower than one measured band gap, though 0.3 above one edge of absorption."}, "notes": ["Coordinates of k are in the reciprocal axes of the conventional cell."], "values": {"band_gap_eV": 4.2, "gap_type": "indirect", "valence_top_at": "zone-boundary point k = (0.5, 0.5, 0)", "conduction_bottom_at": "Γ", "least_direct_gap_eV": 4.23, "least_direct_gap_at": "zone-boundary point k = (0.5, 0, 0.5)", "band_gap_with_spin_orbit_eV": 4.2}, "structure": {"cell": {"a": 6.599, "b": 7.992, "c": 8.425, "alpha": 80.2, "beta": 65.99, "gamma": 77.15}, "sites": [["C", "2i", -0.0008, 0.2896, 0.4916], ["C", "2i", 0.0093, 0.824, 0.3629], ["C", "2i", 0.1714, 0.6845, 0.5731], ["C", "2i", 0.188, 0.9136, 0.2813], ["C", "2i", 0.3536, 0.772, 0.486], ["C", "2i", 0.3614, 0.8864, 0.3404], ["C", "2i", 0.3725, 0.5542, 0.8127], ["C", "2i", 0.385, 0.7247, 0.8635], ["H", "2i", 0.0328, 0.1072, 0.1498], ["H", "2i", 0.1239, 0.1553, 0.6859], ["H", "2i", 0.1408, 0.357, 0.4244], ["H", "2i", 0.2345, 0.9716, 0.0211], ["H", "2i", 0.3021, 0.1225, 0.1114], ["H", "2i", 0.3615, 0.4595, 0.9252], ["H", "2i", 0.4898, 0.7536, 0.5308], ["H", "2i", 0.5007, 0.9571, 0.2759], ["H", "2i", 0.4693, 0.4912, 0.2925], ["O", "2i", 0.2259, 0.851, 0.881], ["O", "2i", 0.4398, 0.274, 0.1128], ["N", "2i", 0.1923, 0.0369, 0.1323], ["S", "2i", 0.1353, 0.5446, 0.7643]], "relaxed_in": "r²SCAN+rVV10", "starting_structure": "a measured one from the Crystallography Open Database"}, "ground_state": {"method": "r²SCAN+rVV10", "program": "dft", "energy_above_hull_meV_per_atom": 156, "band_gap_eV": 3.37, "magnetic_order": "none"}, "notes_on_the_results": {"notes": ["Spin–orbit coupling doesn't change the gap in r²SCAN on this structure, and so is taken not to change HSE06's."]}, "run_times": {"this_property": ["HSE06 single point with band energies (42 atoms, 18 k-points, bands at 6 k-points): 13 s on 16 vCPUs (AMD EPYC).", "r²SCAN single point, 2 runs (42 atoms): 5 s (24 k-points) and 13 s (120 k-points) on 16 vCPUs (AMD EPYC).", "r²SCAN single point with band energies, 2 runs (42 atoms, 24 k-points): 8 s (bands at 30 k-points) and 19 s (bands at 106 k-points) on 16 vCPUs (AMD EPYC).", "r²SCAN+SOC single point with band energies (42 atoms, 24 k-points, with a search for the band edges over many further k-points): 19 s on 16 vCPUs (AMD EPYC).", "Together these used 21 vCPU-minutes.", "Of these, the runs added for a study of the band edges with spin–orbit coupling (methods run: r²SCAN, r²SCAN+SOC) used 17 vCPU-minutes.", "A calculation may also rest on runs that weren't added for it."]}}